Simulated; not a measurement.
{"formula": "AgCuPtO4", "space_group": "C2/m", "property": "magnetic moments under pressure", "method": {"name": "r²SCAN, from cells of slightly less and more volume with the shape and atoms relaxed, at 0 K", "program": "dft", "known_error": "In our tests of r²SCAN on three strongly magnetic metals, the net moment's fall with pressure was within 12% of the measured one in two of them, but three times too small in YFe₂, and in 29 crystals whose d ln m/d ln V was 1 or more, another meta-GGA found no magnetic order in half, and typically differed by a factor of two in the rest."}, "notes": ["The values leave out spin–orbit coupling.", "The remaining notes are on the crystal's structure and ground state.", "r²SCAN binds monovalent Cu in oxides too weakly against divalent Cu and the metal, by about 0.1 eV for each Cu atom in our test against measurement. So it makes Cu₂O unstable against CuO and Cu, though the real one is stable.", "Without a U, r²SCAN can turn an insulating oxide or halide with moments into a metal.", "r²SCAN can give a metal moments that are too large, or that the real one lacks, and can choose the wrong order."], "caution": "The crystal's structure or ground state is in some doubt; see the notes after the results.", "values": {"log_moment_slope_with_log_volume": 0.07, "hydrostatic_bulk_modulus_GPa": 141}, "structure": {"cell": {"a": 10.533, "b": 6.314, "c": 5.823, "beta": 119.67}, "sites": [["Ag", "4i", 0.4107, 0, 0.6207], ["Cu", "2a", 0, 0, 0], ["Cu", "2c", 0, 0, 0.5], ["Pt", "4e", 0.25, 0.25, 0], ["O", "4i", 0.2229, 0, 0.1932], ["O", "4i", 0.274, 0, 0.8089], ["O", "8j", 0.0341, 0.2, 0.7651]], "relaxed_in": "r²SCAN", "starting_structure": "a calculated one from the Alexandria database"}, "ground_state": {"method": "r²SCAN", "program": "dft", "energy_above_hull_meV_per_atom": 12, "magnetic_order": "antiferromagnetic"}, "notes_on_the_results": {"notes": ["With 2% less and more volume (steps of 0.02 in ln V), and the shape and atoms relaxed, in the same magnetic order, the pressure changes by +2.97 and −2.67 GPa, which is a bulk modulus of 141 GPa. Each 1% of volume changes a by 0.36%, b by 0.19% and c by 0.48%, and the angles too.", "The integral of the spin density's size, which is 0.14 μB per atom, changes by −0.15% when squeezed and by +0.13% when stretched, so d ln m/d ln V is 0.07.", "The remaining notes are on the crystal's structure and ground state.", "The crystal's relaxation began in space group Imma with 14 atoms in the primitive cell, and didn't keep that symmetry.", "Against the structure on which the magnetic orders were first compared, the lowest one's relaxation strains the crystal by up to 3.4% and shifts atoms by up to 0.24 Å."]}, "run_times": {"this_property": ["r²SCAN relaxation in a fixed cell, 9 runs (28 atoms, 288 k-points, spin-polarised): from 93 s (2 steps) to 4.3 min (5 steps) on 16 vCPUs (AMD EPYC), summing to 27 min."]}}